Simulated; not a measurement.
{"formula": "BiAuBr6", "space_group": "P-1", "property": "Mössbauer parameters", "of": {"nucleus": "197Au"}, "method": {"name": "r²SCAN+rVV10", "program": "dft", "known_error": "Those of linear gold(I) were 11 to 38% too small, and those of square-planar gold(III) up to 1.9 mm/s off, most of all where the measured one is near zero."}, "notes": ["Spin–orbit coupling is left out, which can move the gradients at and beside Bi and Au. In our tests it moved some heavy elements' by next to nothing, and Bi's in Bi₂Se₃ by over half.", "Where the asymmetry is near 1, the signs and Vzz's axis say little.", "The remaining notes are on the crystal's structure and ground state.", "In our tests on compounds of Rh, Ir, Pd, Pt or Au with oxygen or a halogen, the gap in r²SCAN+rVV10 was typically 30 to 50% narrower than HSE06's, which may itself be too wide."], "structure": {"cell": {"a": 7.29, "b": 10.613, "c": 14.417, "alpha": 105.41, "beta": 94.13, "gamma": 110.01}, "sites": [["Bi", "2i", 0.0249, 0.6872, 0.1303], ["Bi", "2i", 0.406, 0.0768, 0.3797], ["Au", "1a", 0, 0, 0], ["Au", "1h", 0.5, 0.5, 0.5], ["Au", "2i", 0.3004, 0.6349, 0.766], ["Br", "2i", 0.0086, 0.9425, 0.2772], ["Br", "2i", 0.047, 0.4693, 0.2198], ["Br", "2i", 0.2168, 0.2857, 0.4893], ["Br", "2i", 0.242, 0.8965, 0.0309], ["Br", "2i", 0.2427, 0.9535, 0.5176], ["Br", "2i", 0.2471, 0.8441, 0.7507], ["Br", "2i", 0.263, 0.1987, 0.9736], ["Br", "2i", 0.2697, 0.5637, 0.0209], ["Br", "2i", 0.2776, 0.6266, 0.4953], ["Br", "2i", 0.3474, 0.4197, 0.7741], ["Br", "2i", 0.3528, 0.2584, 0.2471], ["Br", "2i", 0.4087, 0.8157, 0.2599]], "relaxed_in": "r²SCAN+rVV10", "starting_structure": "a measured one from the Crystallography Open Database"}, "values": {"sites": {"Au1": {"isomer_shift_mm_per_s": null, "quadrupole_splitting_mm_per_s": 0.31, "Vzz_1e21_V_per_m2": 2.54, "asymmetry": 1.0}, "Au2": {"isomer_shift_mm_per_s": null, "quadrupole_splitting_mm_per_s": 0.48, "Vzz_1e21_V_per_m2": 4.25, "asymmetry": 0.63, "Vzz_axis": "at 84° to its shortest bond (to Br)"}, "Au3": {"isomer_shift_mm_per_s": null, "quadrupole_splitting_mm_per_s": 0.43, "Vzz_1e21_V_per_m2": 4.0, "asymmetry": 0.31, "Vzz_axis": "at 85° to its shortest bond (to Br)"}}}, "ground_state": {"method": "r²SCAN+rVV10", "program": "dft", "energy_above_hull_meV_per_atom": 0, "magnetic_order": "none"}, "notes_on_the_results": {"notes": ["The parameters are for atoms at rest. Velocities are for the γ ray of 77.3 keV. The splitting has the sign of eQVzz, for the ground level's tabulated quadrupole moment Q of +547 mb (Stone, IAEA, INDC(NDS)-0833, 2021). A site's number counts its element's sites in the structure's order.", "At Au1 the isomer shift comes out as +0.50 mm/s.", "At Au1 the asymmetry is so near 1 that the quadrupole splitting and Vzz have no sign.", "At Au2 the isomer shift comes out as +0.64 mm/s.", "At Au3 the isomer shift comes out as +0.62 mm/s.", "By Löwdin's projections in the DFT code, Au1's d orbitals hold 9.37 electrons, and dxy + dx²−y² − (dxz + dyz)/2 − dz² is −0.46, with z along the axis of Vzz; Au2's d orbitals hold 9.37 electrons, and dxy + dx²−y² − (dxz + dyz)/2 − dz² is −0.49, with z along the axis of Vzz; Au3's d orbitals hold 9.36 electrons, and dxy + dx²−y² − (dxz + dyz)/2 − dz² is −0.49, with z along the axis of Vzz. These counts move charge from anions to cations, so they compare only between sites with like neighbours, and to about 0.03 electron. A positive imbalance makes Vzz more positive, but uneven p orbitals, which aren't counted, often outweigh it.", "The isomer shift is against a source in Pt, from the density at the nucleus by a straight line that is fitted to the measured shifts of 12 sites. It misses those by nearly a fifth of their range, so the shift isn't given as a value."]}, "run_times": {"this_property": ["r²SCAN+rVV10 single point with electric field gradients (32 atoms, 60 k-points): 23 s on 16 vCPUs (Intel Xeon).", "r²SCAN+rVV10 single point (32 atoms, 60 k-points): 64 s on 16 vCPUs (AMD EPYC).", "Together these used 23 vCPU-minutes."]}}